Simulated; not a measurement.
{"formula": "Y2Rh2Si3", "space_group": "Cmcm", "property": "optical response and colour of a metal", "method": {"name": "r²SCAN", "program": "dft", "known_error": "In our tests on 21 metals, its reflectance near 633 nm missed the measured one by 4 percentage points in the median, but by 19 to 28 in copper, TiN and AuAl₂, and in an earlier test by 38 in VN."}, "notes": ["The spectrum is that of independent particles, without local fields or spin–orbit coupling. The free electrons' damping isn't calculated, but taken as 0.1 eV. The transitions between bands are smeared by 0.1 eV, and their lifetimes, which would smooth peaks and dips, are left out.", "A reflectance is a flat surface's at normal incidence, and the colour is that of its mirror reflection in daylight. They and ε are means over polarisations. The film is free-standing and has that mean ε, and the sunlight is AM1.5G. The sphere is far smaller than the wavelength, and a value for a range is a mean over photon energy.", "The lowest plasmon is taken as the first energy at which ε₁ rises through zero with an ε₂ under 2, or under 5 if that zero is sharp. The strongest peak of energy loss can lie far higher. Over 8 eV ε₁ often grazes zero, so the plasmon can be many eV wide, and another zero could have counted. Its energy hasn't been tested against measurement."], "structure": {"cell": {"a": 4.072, "b": 17.447, "c": 6.906}, "sites": [["Y", "4c", 0, 0.0566, 0.25], ["Y", "4c", 0, 0.8426, 0.25], ["Rh", "8f", 0, 0.3087, 0.5492], ["Si", "4c", 0, 0.2242, 0.25], ["Si", "8f", 0, 0.4386, 0.072]], "relaxed_in": "r²SCAN", "starting_structure": "a calculated one from the Alexandria database"}, "values": {"unscreened_plasma_energy_of_free_electrons_eV": 2.98, "least_unscreened_plasma_energy_over_polarisations_eV": 2.24, "polarisation_of_plasmon_and_onset": "along a", "lowest_plasmon_eV": 17.11, "interband_onset_eV": null, "reflectance_percent": {"450 nm": 45, "550 nm": 44, "633 nm": 53, "650 nm": 55}, "permittivity_at_633_nm": {"ε1": -2.1, "ε2": 16}, "interband_ε2": {"0.5 eV": 41, "0.75 eV": 33, "1 eV": 36, "1.25 eV": 28, "1.5 eV": 23, "2 eV": 15, "3 eV": 13, "5 eV": 9.8}, "plasmonic_quality_−ε1/ε2_at_633_nm": 0.13, "colour_CIELAB": {"L*": 73, "a*": 4, "b*": 1, "C*": 4}, "sunlight_absorbed_by_an_opaque_piece_percent": 47, "daylight_through_a_10_nm_film_percent": 30, "width_of_hyperbolic_range_eV": 0.0, "absorption_of_a_small_sphere_in_water_um2_per_um3": {"400 to 700 nm": 16, "700 to 1350 nm": 5.4}, "mean_interband_ε2_from_800_to_2500_nm": 32}, "ground_state": {"method": "r²SCAN", "program": "dft", "energy_above_hull_meV_per_atom": 96, "magnetic_order": "none"}, "notes_on_the_results": {"notes": ["The free electrons' plasma energy is 2.98 eV (3.7 along a, 2.2 along b and 2.9 along c). The plasmon is given for light polarised along a, where the crystal conducts best. That polarisation's ε₁ first rises through zero at 1.19 eV, but with an ε₂ of 21 that is too damped to count as a plasmon. The lowest zero that is sharp, or has little loss, is the plasmon at 17.11 eV.", "For light polarised along a, the ε₂ of the transitions between bands is already over 1 at 0.3 eV, the lowest energy that is looked at, so no onset is given. A clear window, in which it stays under 1 just above the plasmon, is looked for only where the plasmon lies under 5 eV.", "At 633 nm, by axis, ε is 1.2 + 13i along a, −5.7 + 15i along b and −1.9 + 21i along c. Depending on the polarisation, it reflects 45% along a, 58% along b and 56% along c, a contrast of 13 points.", "The absorption of a small sphere of it in water has no strong, clear peak between 0.5 and 5 eV, but rises to 46 μm² per μm³ by 5 eV. The sphere's plasmon needs ε₁ near −3.5 and a small ε₂.", "From 4.95 eV to 6.36 eV, ε₁ is negative for one polarisation and positive for another, and that is the widest of several such stretches. But to count as hyperbolic it has to be larger in size than ε₂ in both, and no such range is 0.05 eV wide. Within that stretch it comes nearest at 5.17 eV, where ε is 0.87 + 9.9i along a, −0.93 + 9.9i along b and −0.81 + 9.7i along c."]}, "run_times": {"this_property": ["r²SCAN single point with independent-particle optics (14 atoms, 240 k-points, 120-point k-mesh for the optics, 183 bands, k·p interpolation between the k-points): 2.7 min on 4 vCPUs (Intel Xeon)."]}}